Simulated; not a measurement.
{"series": "Responses to fields and strains: Fluorite oxides with 1 Ba on cation sites and 1 anion vacancy, in a cell of 32 formula units, as a (111) film at +1% strain", "what_changes": "the host", "about": "These values are gathered from the members' own records, and the series may have further members that aren't given here. A pair of members is compared in the methods that have both. The methods disagree on it if two put it in opposite orders, each by more than any stated margin, and it's otherwise too close to tell if one is within that margin. Signs are counted likewise. A percentage is null where the mean size is within the margin. Agreement between methods doesn't show that they're right.", "quantities": [{"quantity": "the polar phase's static permittivity normal to the film", "methods_and_checks": ["DFT, for one domain at 0 K, from structures that the learned potential PET-MAD proposed. Each functional has its own relaxations. Against measurements, the static permittivity of stress-free cells in r²SCAN+rVV10 had errors of −31 to +145% (8 values) in HfO2 and its alloys and −11 to +27% (6 values) in ZrO2 and its alloys."], "members": [{"member": "Hf0.5Zr0.5O2", "r²SCAN+rVV10": 23.4, "r²SCAN": 24.3, "PBEsol": 24.8, "LDA": 23.3}, {"member": "HfO2", "r²SCAN+rVV10": 21.4, "r²SCAN": 22.2, "PBEsol": 22.8, "LDA": 21.5}, {"member": "ZrO2", "r²SCAN+rVV10": 25.7, "r²SCAN": 26.7, "PBEsol": 27.1, "LDA": 25.2}], "agreement": {"margin": 0.3, "all methods": {"on_each_member's_sign": {"agree": 3, "disagree": 0}, "on_each_pair's_order": {"agree": 3, "disagree": 0}}, "r²SCAN against r²SCAN+rVV10": {"on_each_member's_sign": {"agree": 3, "disagree": 0}, "on_each_pair's_order": {"agree": 3, "disagree": 0}, "mean_difference": 0.9, "mean_absolute_difference_as_percent_of_the_mean_size": 3.8, "mean_absolute_difference_in_changes_between_members_as_percent_of_their_mean_size": 4.7}, "PBEsol against r²SCAN+rVV10": {"on_each_member's_sign": {"agree": 3, "disagree": 0}, "on_each_pair's_order": {"agree": 3, "disagree": 0}, "mean_difference": 1.4, "mean_absolute_difference_as_percent_of_the_mean_size": 6.0, "mean_absolute_difference_in_changes_between_members_as_percent_of_their_mean_size": 0.0}, "LDA against r²SCAN+rVV10": {"on_each_member's_sign": {"agree": 3, "disagree": 0}, "on_each_pair's_order": {"agree": 3, "disagree": 0}, "mean_difference": -0.167, "mean_absolute_difference_as_percent_of_the_mean_size": 1.0, "mean_absolute_difference_in_changes_between_members_as_percent_of_their_mean_size": 14.0}}}, {"quantity": "the polar phase's e33, in C/m²", "methods_and_checks": ["DFT, for one domain at 0 K, from structures that the learned potential PET-MAD proposed. Each functional has its own relaxations. Signs are for an axis along the polarisation, as counted from the fluorite structure. This quantity wasn't checked against measurements in HfO2 or ZrO2."], "members": [{"member": "Hf0.5Zr0.5O2", "r²SCAN+rVV10": -1.42, "r²SCAN": -1.33, "PBEsol": -1.34, "LDA": -1.5}, {"member": "HfO2", "r²SCAN+rVV10": -1.36, "r²SCAN": -1.32, "PBEsol": -1.3, "LDA": -1.39}, {"member": "ZrO2", "r²SCAN+rVV10": -1.5, "r²SCAN": -1.37, "PBEsol": -1.42, "LDA": -1.62}], "agreement": {"margin": 0.015, "all methods": {"on_each_member's_sign": {"agree": 3, "disagree": 0}, "on_each_pair's_order": {"agree": 2, "disagree": 0, "too_close_to_tell": 1}}, "r²SCAN against r²SCAN+rVV10": {"on_each_member's_sign": {"agree": 3, "disagree": 0}, "on_each_pair's_order": {"agree": 2, "disagree": 0, "too_close_to_tell": 1}, "mean_difference": 0.0867, "mean_absolute_difference_as_percent_of_the_mean_size": 6.1, "mean_absolute_difference_in_changes_between_members_as_percent_of_their_mean_size": 64.3}, "PBEsol against r²SCAN+rVV10": {"on_each_member's_sign": {"agree": 3, "disagree": 0}, "on_each_pair's_order": {"agree": 3, "disagree": 0}, "mean_difference": 0.0733, "mean_absolute_difference_as_percent_of_the_mean_size": 5.1, "mean_absolute_difference_in_changes_between_members_as_percent_of_their_mean_size": 14.3}, "LDA against r²SCAN+rVV10": {"on_each_member's_sign": {"agree": 3, "disagree": 0}, "on_each_pair's_order": {"agree": 3, "disagree": 0}, "mean_difference": -0.0767, "mean_absolute_difference_as_percent_of_the_mean_size": 5.4, "mean_absolute_difference_in_changes_between_members_as_percent_of_their_mean_size": 64.3}}}, {"quantity": "the polar phase's d33 with its plane clamped, in pm/V", "methods_and_checks": ["DFT, for one domain at 0 K, from structures that the learned potential PET-MAD proposed. Each functional has its own relaxations. Signs are for an axis along the polarisation, as counted from the fluorite structure. This quantity wasn't checked against measurements in HfO2 or ZrO2."], "members": [{"member": "Hf0.5Zr0.5O2", "r²SCAN+rVV10": -2.22, "r²SCAN": -2.59, "PBEsol": -2.08, "LDA": -1.69}, {"member": "HfO2", "r²SCAN+rVV10": -1.93, "r²SCAN": -2.37, "PBEsol": -1.89, "LDA": -1.46}, {"member": "ZrO2", "r²SCAN+rVV10": -2.31, "r²SCAN": -2.61, "PBEsol": -2.12, "LDA": -1.71}], "agreement": {"margin": 0.05, "all methods": {"on_each_member's_sign": {"agree": 3, "disagree": 0}, "on_each_pair's_order": {"agree": 2, "disagree": 0, "too_close_to_tell": 1}}, "r²SCAN against r²SCAN+rVV10": {"on_each_member's_sign": {"agree": 3, "disagree": 0}, "on_each_pair's_order": {"agree": 2, "disagree": 0, "too_close_to_tell": 1}, "mean_difference": -0.37, "mean_absolute_difference_as_percent_of_the_mean_size": 17.2, "mean_absolute_difference_in_changes_between_members_as_percent_of_their_mean_size": 36.8}, "PBEsol against r²SCAN+rVV10": {"on_each_member's_sign": {"agree": 3, "disagree": 0}, "on_each_pair's_order": {"agree": 2, "disagree": 0, "too_close_to_tell": 1}, "mean_difference": 0.123, "mean_absolute_difference_as_percent_of_the_mean_size": 5.7, "mean_absolute_difference_in_changes_between_members_as_percent_of_their_mean_size": 39.5}, "LDA against r²SCAN+rVV10": {"on_each_member's_sign": {"agree": 3, "disagree": 0}, "on_each_pair's_order": {"agree": 2, "disagree": 0, "too_close_to_tell": 1}, "mean_difference": 0.533, "mean_absolute_difference_as_percent_of_the_mean_size": 24.8, "mean_absolute_difference_in_changes_between_members_as_percent_of_their_mean_size": 34.2}}}, {"quantity": "the tetragonal phase's static permittivity normal to the film, with its fourfold axis at about 55° to the film's normal", "methods_and_checks": ["DFT, for one domain at 0 K, from structures that the learned potential PET-MAD proposed. Each functional has its own relaxations. Against measurements, the static permittivity of stress-free cells in r²SCAN+rVV10 had errors of −31 to +145% (8 values) in HfO2 and its alloys and −11 to +27% (6 values) in ZrO2 and its alloys."], "members": [{"member": "Hf0.5Zr0.5O2", "note": "In every method the tetragonal cell has distorted with the cell's own period, and only 37 to 44% of the Hf and Zr that could have eight bonds keep them. That can halve its permittivity.", "r²SCAN+rVV10": 32.8, "r²SCAN": 34.5, "PBEsol": 36.7, "LDA": 31.7}, {"member": "HfO2", "note": "In every method the tetragonal cell has distorted with the cell's own period, and only 33 to 52% of the Hf and Zr that could have eight bonds keep them. That can halve its permittivity.", "r²SCAN+rVV10": 26.3, "r²SCAN": 25.9, "PBEsol": 28.6, "LDA": 27.1}, {"member": "ZrO2", "note": "In every method the tetragonal cell has distorted with the cell's own period, and only 41 to 44% of the Hf and Zr that could have eight bonds keep them. That can halve its permittivity.", "r²SCAN+rVV10": 30.5, "r²SCAN": 31.8, "PBEsol": 32.0, "LDA": 29.7}], "agreement": {"margin": 0.3, "all methods": {"on_each_member's_sign": {"agree": 3, "disagree": 0}, "on_each_pair's_order": {"agree": 3, "disagree": 0}}, "r²SCAN against r²SCAN+rVV10": {"on_each_member's_sign": {"agree": 3, "disagree": 0}, "on_each_pair's_order": {"agree": 3, "disagree": 0}, "mean_difference": 0.867, "mean_absolute_difference_as_percent_of_the_mean_size": 3.8, "mean_absolute_difference_in_changes_between_members_as_percent_of_their_mean_size": 32.3}, "PBEsol against r²SCAN+rVV10": {"on_each_member's_sign": {"agree": 3, "disagree": 0}, "on_each_pair's_order": {"agree": 3, "disagree": 0}, "mean_difference": 2.57, "mean_absolute_difference_as_percent_of_the_mean_size": 8.6, "mean_absolute_difference_in_changes_between_members_as_percent_of_their_mean_size": 36.9}, "LDA against r²SCAN+rVV10": {"on_each_member's_sign": {"agree": 3, "disagree": 0}, "on_each_pair's_order": {"agree": 3, "disagree": 0}, "mean_difference": -0.367, "mean_absolute_difference_as_percent_of_the_mean_size": 3.0, "mean_absolute_difference_in_changes_between_members_as_percent_of_their_mean_size": 29.2}}}, {"quantity": "the monoclinic phase's static permittivity normal to the film, with its long axis (when stress-free) at about 55° to the film's normal, its twofold axis at about 55° to the film's normal and the normal within its obtuse angle", "methods_and_checks": ["DFT, for one domain at 0 K, from structures that the learned potential PET-MAD proposed. Each functional has its own relaxations. Against measurements, the static permittivity of stress-free cells in r²SCAN+rVV10 had errors of −31 to +145% (8 values) in HfO2 and its alloys and −11 to +27% (6 values) in ZrO2 and its alloys."], "members": [{"member": "Hf0.5Zr0.5O2", "r²SCAN+rVV10": 21.7, "r²SCAN": 22.1, "PBEsol": 22.5, "LDA": 21.1}, {"member": "HfO2", "r²SCAN+rVV10": 20.4, "r²SCAN": 20.8, "PBEsol": 21.2, "LDA": 20.1}, {"member": "ZrO2", "r²SCAN+rVV10": 23.3, "r²SCAN": 23.7, "PBEsol": 23.9, "LDA": 22.3}], "agreement": {"margin": 0.2, "all methods": {"on_each_member's_sign": {"agree": 3, "disagree": 0}, "on_each_pair's_order": {"agree": 3, "disagree": 0}}, "r²SCAN against r²SCAN+rVV10": {"on_each_member's_sign": {"agree": 3, "disagree": 0}, "on_each_pair's_order": {"agree": 3, "disagree": 0}, "mean_difference": 0.4, "mean_absolute_difference_as_percent_of_the_mean_size": 1.8, "mean_absolute_difference_in_changes_between_members_as_percent_of_their_mean_size": 0.0}, "PBEsol against r²SCAN+rVV10": {"on_each_member's_sign": {"agree": 3, "disagree": 0}, "on_each_pair's_order": {"agree": 3, "disagree": 0}, "mean_difference": 0.733, "mean_absolute_difference_as_percent_of_the_mean_size": 3.4, "mean_absolute_difference_in_changes_between_members_as_percent_of_their_mean_size": 6.9}, "LDA against r²SCAN+rVV10": {"on_each_member's_sign": {"agree": 3, "disagree": 0}, "on_each_pair's_order": {"agree": 3, "disagree": 0}, "mean_difference": -0.633, "mean_absolute_difference_as_percent_of_the_mean_size": 2.9, "mean_absolute_difference_in_changes_between_members_as_percent_of_their_mean_size": 24.1}}}]}